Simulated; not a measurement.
{"step": "CHCN* → CH* + CN*", "face": "RuAl(100)", "about": "Part of a network of reactions for the thermal atomic layer deposition of RuAl on itself. The slab was cut from the crystal at rev-vdW-DF2's lattice (a = 2.993 Å), and is 8.8 Å thick, with its lowest 57% of atoms held and Al outermost. In rev-vdW-DF2 it had the lowest surface energy of 8 endings of 5 low-index faces that aren't polar, each in its smallest cell, at chemical potentials midway between those of the film's equilibria with its two neighbouring solids. In rev-vdW-DF2's tests of this slab with Cl, CO and an adatom, a finer k-mesh than the energies' moved an energy of adsorption by up to 0.02 eV (0.9%), a wider cell (where the site was the same) by 0.02 eV (0.9%), and more held layers by 0.02 eV (1.2%), where the percentages are of those energies' mean size.", "method": "Plane-wave PAW DFT in our DFT code. rev-vdW-DF2 made the structures and vibrations, from starts that learned potentials proposed, and r²SCAN+rVV10, optB88-vdW and RPBE are single points on those structures. optB88-vdW is close kin to rev-vdW-DF2, so their agreement shows little, and RPBE has no dispersion, so it binds large fragments too weakly. A star marks what is adsorbed. Each fragment is alone in its cell on a clean face, where a film that grows is crowded and rough. Energies are electronic, with no zero-point energy unless they say so. The slab is Al48Ru36, with its lowest 48 atoms held, in a cell of 1.07 nm² by 25 Å, with a dipole correction. Its k-mesh is 2×2 shifted for structures and 3×3 for energies, which are extrapolated from a Gaussian smearing of 0.2 eV. Each energy had a search for lower electronic states. rev-vdW-DF2's also tested for a magnet, and the other methods have spin only where it found one. Wavenumbers are with the slab held still, so by the reduced mass the stretch of a bond to one of its atoms is too low, by up to about half where that atom is much the lighter. Reactants and products are each at their lowest found, and apart, from runs that aren't among those timed here. Atoms count as bonded within 1.22 times the sum of their covalent radii plus 0.1 Å, and hollows of different stacking aren't told apart.", "search": "The learned potential PET-MAD began 18 scans and 40 guesses with the bonds half made, and refined the lowest, which it also tried at 24 other places. Another learned potential climbed from 32 copies of the lowest tops. DFT tried 2 of the lowest paths, and a lower one may exist. Moves between sites and conformers are taken to be faster than the step. One calculator jumped between all these structures, which is the likely cause of any warning on its trajectory's energy.", "known_errors": ["Against 15 barriers of small molecules on Ru, Rh, Ir and NiAl, derived from measurements (three are those of functionals that match molecular beams, one of them RPBE), the mean absolute error was 0.41 eV (46% of the mean size) in rev-vdW-DF2, 0.50 (55%) in r²SCAN+rVV10, 0.35 (39%) in optB88-vdW and 0.16 (18%) in RPBE. On average rev-vdW-DF2 put the 7 from the gas 0.56 eV (77%) too low, the 5 splittings on the surface 0.29 eV (31%) too low and the 3 recombinations 0.28 eV (22%) too high. In rev-vdW-DF2, 29 differences between them of over 0.2 eV (0.87 on average) were 58% off, and 86% had the right sign. So rev-vdW-DF2 missed our pass mark (0.2 eV and 25%, with differences under 50% off and 85% right in sign). RPBE met it. Trends between faces are barely tested. No measured case had a halogen, a precursor or a large ligand, or was on Mo or a silicide.", "A random 162 steps were searched again on PET-MAD alone, about three times as hard and from another seed. In rev-vdW-DF2 its top was over 0.1 eV lower (about 14% of a typical barrier) in 24, and that much higher in 11. Only 10 of the lower ones were converged saddles that lead to the products, and those were at most 0.5 eV lower.", "As a test of the program alone, VASP made r²SCAN+rVV10 single points on the same structures for 1099 steps of smaller fragments without spin. Its barriers differed from our DFT code's by a mean 0.004 eV (0.6% of their mean size), and by at most 0.03."], "outcome": "The top is a saddle that was converged on DFT's forces, with a negative curvature along its mode. DFT relaxations from its two sides gave the structures before and after it. Those could stop at 0.05 eV/Å, so either may be a shelf and no true minimum.", "top_above_the_reactants_eV": {"rev-vdW-DF2": 1.95, "r²SCAN+rVV10": 1.92, "optB88-vdW": 2.08, "RPBE": 2.21, "range": "0.29 eV, 14% of their mean size (0.16 eV without RPBE)"}, "reaction_energy_eV": {"rev-vdW-DF2": 1.07, "r²SCAN+rVV10": 1.12, "optB88-vdW": 1.05, "RPBE": 0.91, "range": "0.21 eV, 20% of their mean size (0.07 eV without RPBE)", "signs": "agree"}, "rates": {"about": "By transition-state theory, at kT/h over the highest in free energy of the top and the two sides, with no tunnelling, diffusion or count of equivalent paths. Where two fragments meet, a constant is per site, and is to be multiplied by both coverages. The adsorbate's atoms vibrate harmonically on a rigid slab, with imaginary modes and those under 50 cm⁻¹ raised to that, which understates the entropy of what is loosely bound.", "°C": [200, 300, 400], "forward": {"rev-vdW-DF2_zero_point_change_to_the_top_eV": -0.1, "rev-vdW-DF2_prefactor_over_the_top_at_300_°C_per_s": "3.6e+12", "log10_rate_constant_per_s": {"rev-vdW-DF2": [-7.2, -3.8, -1.3], "r²SCAN+rVV10": [-6.9, -3.5, -1.1], "optB88-vdW": [-8.6, -4.9, -2.3], "RPBE": [-10.0, -6.0, -3.2], "range": [3.1, 2.5, 2.1], "range_without_RPBE": [1.7, 1.4, 1.2]}}, "backward": {"rev-vdW-DF2_zero_point_change_to_the_top_eV": 0.02, "rev-vdW-DF2_prefactor_over_the_top_at_300_°C_per_s": "1.5e+11", "log10_rate_constant_per_s": {"rev-vdW-DF2": [1.7, 3.3, 4.4], "r²SCAN+rVV10": [2.5, 4.0, 5.0], "optB88-vdW": [0.0, 1.9, 3.2], "RPBE": [-2.9, -0.5, 1.2], "range": [5.4, 4.5, 3.8], "range_without_RPBE": [2.5, 2.1, 1.8]}}}, "in_rev-vdW-DF2": {"apart": {"CHCN*": "C to 2 Al; N to 1 Al", "CH*": "C to 4 Al and 1 Ru", "CN*": "C to 1 Al"}, "along_the_path": {"before": {"eV_against_the_top_on_the_structures_mesh": -1.08, "parting_C1–C3_Å": 1.42, "bonded": "C to 2 Al; C to 4 Al and 1 Ru; N to 2 Al"}, "top": {"eV_against_the_top_on_the_structures_mesh": 0.0, "parting_C1–C3_Å": 2.12, "bonded": "C to 2 Al and 1 Ru; C to 4 Al and 1 Ru; N to 2 Al"}, "after": {"eV_against_the_top_on_the_structures_mesh": -0.5, "parting_C1–C3_Å": 3.12, "bonded": "C to 4 Al and 1 Ru (×2)"}}, "at_the_top": {"bonds_to_the_slab_Å": {"C1–Al(s)": [1.97, 1.97], "C1–Ru(s)": [2.51], "C3–Ru(s)": [2.02], "C3–Al(s)": [2.23, 2.23, 2.29, 2.29], "N4–Al(s)": [2.13, 2.13]}, "own_bonds_Å": {"C1–H2": 1.11, "C3–N4": 1.28}, "bader_charge_e": -2.99, "bader_charges_e": {"C1": -1.39, "H2": 0.0, "C3": -0.07, "N4": -1.53}, "work_function_eV": {"clean": 3.36, "with_it": 3.92}, "d_band_centre_of_the_bonded_atoms_when_clean_eV": -1.24, "largest_move_of_a_slab_atom_Å": 0.18, "wavenumbers_cm-1": "268i 190 260 333 459 461 509 532 733 751 1420 2893", "structure_Å": "C1 0.00 0.00 1.14; H2 0.45 -0.30 2.10; C3 -1.72 1.15 0.72; N4 -2.53 1.69 1.54; Ru(s) 0.71 -0.48 -1.23; Al(s) 0.44 1.64 0.13; Al(s) -1.34 -1.03 0.13; Ru(s) -1.71 1.14 -1.30; Al(s) -3.85 0.83 0.10; Al(s) -2.25 3.23 0.10"}}, "run_times": ["a search for a fragment's poses with the learned potential PET-MAD (88 atoms): 298 s on 16 vCPUs (AMD EPYC).", "a search for a step's saddles with the learned potential PET-MAD (88 atoms): 288 s on 16 vCPUs (Intel Xeon).", "rev-vdW-DF2 search for a saddle and its ends in our DFT code, with the learned potential PET-MAD choosing the steps (88 atoms): 671 s on 16 vCPUs (Intel Xeon).", "rev-vdW-DF2 relaxation of a slab in our DFT code (84 atoms): 28 s on 16 vCPUs (AMD EPYC).", "rev-vdW-DF2 single point on a slab in our DFT code, with a search for lower electronic states, 3 runs (84 to 88 atoms): 19 to 194 s each on 16 vCPUs (AMD EPYC).", "r²SCAN+rVV10 single point on a slab in our DFT code, with a search for lower electronic states, 2 runs (84 to 88 atoms): 89 to 135 s each on 16 vCPUs (AMD EPYC).", "optB88-vdW single point on a slab in our DFT code, with a search for lower electronic states, 2 runs (84 to 88 atoms): 42 to 56 s each on 16 vCPUs (AMD EPYC, Intel Xeon).", "RPBE single point on a slab in our DFT code, with a search for lower electronic states, 2 runs (84 to 88 atoms): 21 to 29 s each on 16 vCPUs (AMD EPYC).", "searches for saddles and their ends with a learned potential, and not DFT (88 atoms): 9 s on one shared H100.", "rev-vdW-DF2 force constants of an adsorbate by finite differences in our DFT code (88 atoms): 389 s on 16 vCPUs (Intel Xeon)."]}